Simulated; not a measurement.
{"formula": "Mg3Nb6O11", "space_group": "P-3m1", "property": "surface energy and band edges", "of": {"face": "(1 0 -1 0)", "termination": "half a plane of O, with MgO at 0.87 Å beneath it as cut"}, "method": {"name": "r²SCAN on a slab, with HSE06 for the band edges that are marked so", "program": "dft", "known_error": "In our tests on ten faces, ionisation energies were on average 0.4 eV off in HSE06 and 0.8 in r²SCAN, and up to 1.1 and 1.7 too low (MgO), and seven faces' affinities 0.3 and 0.4 eV off on average, and up to 0.9 and 1.2; the surface energy is untested."}, "notes": ["The cut leaves half of one plane on each side, and a face that ends in a whole plane can have very different values.", "The cut breaks 13.3 Nb–O (2.14 to 2.22 Å) and 4.4 Mg–O (2.00 Å) bonds per nm², for the two new faces together.", "The slab is bare and stoichiometric. A learned potential (PET-OMat) chose its cut and starting positions, from which r²SCAN relaxed it, with its middle held. A reconstruction may have been missed."], "caution": "Some of these results are doubtful; see the notes after them.", "values": {"surface_energy_J_per_m2": 1.77, "ionisation_energy_eV": 3.96, "electron_affinity_eV": 3.45, "ionisation_energy_hse06_eV": 4.31, "electron_affinity_hse06_eV": 3.08, "gap_at_face_eV": 0.5, "tensile_surface_stress_averaged_over_directions_N_per_m": -0.7, "outer_atoms_move_out_from_slab_middle_A": {"O": -0.06}}, "structure": {"cell": {"a": 6.049, "c": 7.467}, "sites": [["Mg", "1a", 0, 0, 0], ["Mg", "2d", "1/3", "2/3", 0.0764], ["Nb", "6i", 0.1544, 0.8456, 0.653], ["O", "2d", "1/3", "2/3", 0.8124], ["O", "3f", 0.5, 0, 0.5], ["O", "6i", 0.1559, 0.8441, 0.1733]], "relaxed_in": "r²SCAN", "starting_structure": "a measured one from the Crystallography Open Database", "slab": {"atoms": 60, "thickness_A": 15.7, "surface_cell": {"a": 6.05, "b": 7.47, "gamma": 90.0}}}, "ground_state": {"method": "r²SCAN", "program": "dft", "energy_above_hull_meV_per_atom": 0, "magnetic_order": "none"}, "notes_on_the_results": {"notes": ["The surface stress isn't converged with thickness: a thinner slab gives -0.9 N/m.", "The remaining notes are on the crystal's structure and ground state.", "At its size, the gap in r²SCAN is typically 20 to 40% too narrow, by our tests, and can be under half the real one."]}, "run_times": {"this_property": ["The learned potential PET-OMat, first guess at the structure, which DFT may not use (20 atoms): 9 s on 4 vCPUs (Intel Xeon).", "The learned potential PET-OMat, screening and relaxations of candidate slabs, 3 runs (at most 128 atoms): from 79 s (1 face) to 8.1 min (13 faces) on 16 vCPUs, summing to 12 min.", "r²SCAN single point, 25 runs: from 17 s (20 atoms, 9×9×9 k-mesh) to 28 min (120 atoms, 30 k-points, cell with vacuum) on 16 vCPUs, summing to 2.1 h.", "r²SCAN single point, 5 runs: from 11 s (20 atoms, 5×5×5 k-mesh) to 53 s (40 atoms, 9 k-points, cell with vacuum) on 4 vCPUs (AMD EPYC), summing to 2.6 min.", "r²SCAN single point, 2 runs (200 atoms, 30 k-points, cell with vacuum): 98 min to 1.9 h each on 32 vCPUs (AMD EPYC).", "r²SCAN relaxation in a fixed cell, 14 runs (cell with vacuum): from 81 s (40 atoms, 16 k-points, 6 steps) to 4.8 h (200 atoms, 12 k-points, 7 steps) on 16 vCPUs, summing to 8.2 h.", "HSE06 single point with band energies (20 atoms, 100 k-points, bands at 2 k-points): 99 s on 16 vCPUs (AMD EPYC).", "r²SCAN single point with band energies (20 atoms, 100 k-points, bands at 1 k-point): 12 s on 4 vCPUs (AMD EPYC).", "r²SCAN single point with band energies (60 atoms, 20 k-points, bands at 16 k-points, cell with vacuum): 2.4 min on 16 vCPUs (AMD EPYC).", "HSE06 single point, 3 runs (cell with vacuum): from 7.1 min (40 atoms, 16 k-points) to 7.1 h (60 atoms, 16 k-points) on 16 vCPUs (AMD EPYC), summing to 7.4 h.", "HSE06 single point, 2 runs (cell with vacuum): 29 min (80 atoms, 8 k-points) and 55 min (120 atoms, 6 k-points) on 32 vCPUs (AMD EPYC).", "Together these used 445 vCPU-hours.", "These runs were for 6 cuts of its faces together."]}}